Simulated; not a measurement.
{"formula": "C30H28F4N12O6", "space_group": "P-1", "property": "relaxed structure and formation energy", "method": {"name": "r²SCAN+rVV10", "program": "dft", "known_error": "On molecular and organic crystals with hydrogen in our tests, none with a Hubbard U, it put 14 formation energies 0.1 eV per atom below their measured enthalpies, and made volumes 5% too small, on average. Its competing phases and elements may have used any of our builds. Put on one zero, their energies agreed within 0.13 meV per atom in nine of ten, but about one magnetic run in fifty ended in another state."}, "notes": ["The hull is built from a list of measured and predicted phases of these elements, in the same method. Most of those were relaxed by a learned potential and then loosely by DFT, which in a few left the potential's cell as it was.", "The formation energy leaves out zero-point energy, which matters with so much hydrogen.", "The cohesive energy is relative to free atoms, and not to free molecules.", "An organic compound can lie far above the hull and still keep, since its bonds change only over high barriers.", "The groups are judged by their atoms' distances, and leave out bonds to metals.", "A label such as C1 counts that element's sites, in the structure's order.", "The formation energy is relative to graphite, H₂ molecules, O₂ molecules, N₂ molecules and F₂ molecules.", "Our list of phases has no other structure of this formula, so none was compared.", "In a crystal of molecules, the gap in r²SCAN+rVV10 was typically 35 to 45% narrower than by G₀W₀ in our tests."], "structure": {"cell": {"a": 8.339, "b": 9.754, "c": 10.403, "alpha": 76.1, "beta": 86.17, "gamma": 75.84}, "sites": [["C", "2i", 0.0068, 0.1316, 0.1236], ["C", "2i", 0.0429, 0.6502, 0.6298], ["C", "2i", 0.0804, 0.5467, 0.7482], ["C", "2i", 0.1187, 0.193, 0.8932], ["C", "2i", 0.1226, 0.6184, 0.5161], ["C", "2i", 0.1916, 0.9429, 0.197], ["C", "2i", 0.1942, 0.4135, 0.755], ["C", "2i", 0.2258, 0.303, 0.8876], ["C", "2i", 0.2374, 0.4896, 0.5164], ["C", "2i", 0.2679, 0.3891, 0.636], ["C", "2i", 0.3033, 0.9776, 0.6008], ["C", "2i", 0.3303, 0.5458, 0.1552], ["C", "2i", 0.4022, 0.6817, 0.9833], ["C", "2i", 0.4072, 0.2174, 0.9109], ["C", "2i", 0.4207, 0.005, 0.4896], ["H", "2i", 0.0449, 0.2465, 0.3751], ["H", "2i", -0.0074, 0.2531, 0.866], ["H", "2i", 0.0194, 0.5692, 0.8387], ["H", "2i", 0.0987, 0.7771, 0.8894], ["H", "2i", 0.0703, 0.9887, 0.6359], ["H", "2i", 0.1667, 0.122, 0.8258], ["H", "2i", 0.217, 0.4563, 0.9838], ["H", "2i", 0.2617, 0.8472, 0.2631], ["H", "2i", 0.2692, 0.4688, 0.2189], ["H", "2i", 0.3024, 0.4673, 0.4276], ["H", "2i", 0.3729, 0.035, 0.3897], ["H", "2i", 0.4149, 0.1436, 0.0083], ["H", "2i", 0.4143, 0.7455, 0.8842], ["H", "2i", 0.4499, 0.153, 0.8379], ["O", "2i", 0.151, 0.0029, 0.558], ["O", "2i", 0.1708, 0.3701, 0.9933], ["O", "2i", 0.3432, 0.9375, 0.7174], ["N", "2i", 0.0525, 0.0313, 0.2338], ["N", "2i", 0.1125, 0.1035, 0.0255], ["N", "2i", 0.2327, 0.9825, 0.0712], ["N", "2i", 0.305, 0.5899, 0.0225], ["N", "2i", 0.4354, 0.6044, 0.1998], ["N", "2i", 0.4808, 0.6909, 0.0878], ["F", "2i", 0.0861, 0.7151, 0.3994], ["F", "2i", 0.3747, 0.2614, 0.6331]], "relaxed_in": "r²SCAN+rVV10", "before_relaxation": {"source": "a measured one from the Crystallography Open Database", "space_group": "P-1", "cell": {"a": 8.415, "b": 10.004, "c": 10.617, "alpha": 75.08, "beta": 86.22, "gamma": 76.05}, "sites": [["C", "2i", 0.009, 0.1267, 0.1245], ["C", "2i", 0.061, 0.6434, 0.6304], ["C", "2i", 0.094, 0.5437, 0.749], ["C", "2i", 0.1223, 0.1945, 0.899], ["C", "2i", 0.1359, 0.6068, 0.5214], ["C", "2i", 0.1901, 0.9426, 0.1971], ["C", "2i", 0.1989, 0.41, 0.7604], ["C", "2i", 0.2283, 0.3022, 0.893], ["C", "2i", 0.2402, 0.4775, 0.5252], ["C", "2i", 0.2672, 0.3816, 0.645], ["C", "2i", 0.3054, 0.9771, 0.5997], ["C", "2i", 0.3289, 0.5507, 0.1561], ["C", "2i", 0.4017, 0.6761, 0.9837], ["C", "2i", 0.4076, 0.2198, 0.9199], ["C", "2i", 0.4212, 0.0107, 0.4909], ["H", "2i", 0.0095, 0.2681, 0.3751], ["H", "2i", 0.0122, 0.2457, 0.8705], ["H", "2i", 0.0443, 0.5669, 0.8239], ["H", "2i", 0.0822, 0.7974, 0.8842], ["H", "2i", 0.085, 0.997, 0.633], ["H", "2i", 0.1671, 0.1354, 0.8397], ["H", "2i", 0.2118, 0.4359, 0.9891], ["H", "2i", 0.2492, 0.8618, 0.2547], ["H", "2i", 0.2752, 0.4881, 0.2129], ["H", "2i", 0.2907, 0.4555, 0.4501], ["H", "2i", 0.3804, 0.0484, 0.4067], ["H", "2i", 0.4138, 0.153, 0.0047], ["H", "2i", 0.414, 0.7224, 0.8969], ["H", "2i", 0.4426, 0.1654, 0.8553], ["O", "2i", 0.1525, 0.0178, 0.5598], ["O", "2i", 0.1702, 0.3683, 0.9952], ["O", "2i", 0.3472, 0.9202, 0.7113], ["N", "2i", 0.0508, 0.0266, 0.2331], ["N", "2i", 0.1151, 0.1042, 0.0296], ["N", "2i", 0.2345, 0.9843, 0.0753], ["N", "2i", 0.3033, 0.5884, 0.0255], ["N", "2i", 0.4341, 0.608, 0.1973], ["N", "2i", 0.4807, 0.689, 0.083], ["F", "2i", 0.104, 0.7014, 0.4033], ["F", "2i", 0.3665, 0.2522, 0.647]]}}, "values": {"formation_energy_eV_per_atom": -0.25, "energy_above_hull_meV_per_atom": 298, "cohesive_energy_eV_per_atom": 4.94, "band_gap_eV": 3.01, "gap_is_direct": false, "least_direct_gap_eV": 3.04, "density_g_per_cm3": 1.52, "volume_Å3_per_atom": 9.95, "magnetic_order": "none", "covalent_groups_of_non_metals_per_formula_unit": {"C13H12F2N6O": 2, "C4H4O4": 1}, "dimensions_of_bonding": 0, "is_polar": false, "nearest_neighbours_Å": {"H–O": 0.99, "C–H": 1.08, "C–O": 1.22, "C–N": 1.32, "C–C": 1.33, "C–F": 1.35}, "neighbours": {"C1, C6, C12 and C13": "1 H at 1.08 Å and 2 N at 1.32 to 1.36 Å (N–C–N 110 to 115°)", "C2, C3, C9 and C15": "1 H at 1.08 to 1.09 Å and 2 C at 1.33 to 1.48 Å (C–C–C 117 to 122°)", "C4 and C14": "2 H at 1.09 Å (108 to 110° apart), 1 N at 1.44 to 1.45 Å and 1 C at 1.54 to 1.55 Å (N–C–C 111 to 113°)", "C5 and C10": "1 F at 1.35 Å and 2 C at 1.38 to 1.39 Å", "C7": "3 C (1 at 1.39, 1 at 1.40 and 1 at 1.53 Å)", "C8": "1 O at 1.41 Å and 3 C (1 at 1.53, 1 at 1.54 and 1 at 1.55 Å)", "C11": "2 O at 1.22 and 1.32 Å (125° apart) and 1 C at 1.48 Å", "H1, H2, H3, H4, H6, H8, H9, H10, H11, H12, H13 and H14": "1 C at 1.08 to 1.09 Å", "H5": "1 O at 1.02 Å, facing 1 N at 1.65 Å (O–H···N 177°)", "H7": "1 O at 0.99 Å, facing 1 N at 1.78 Å (O–H···N 162°)", "O1 and O2": "1 H at 0.99 to 1.02 Å and 1 C at 1.32 to 1.41 Å", "O3": "1 C at 1.22 Å", "N1 and N4": "2 C at 1.32 to 1.36 Å (103° apart)", "N2 and N6": "2 C at 1.34 to 1.45 Å and 1 N at 1.36 Å", "N3 and N5": "1 C at 1.32 Å and 1 N at 1.36 Å (C–N–N 102 to 103°)", "F1 and F2": "1 C at 1.35 Å"}, "lowest_mixture_of_other_formulas": [{"formula": "C", "share_of_atoms": 0.347}, {"formula": "NH4F", "space_group": "P-43m", "share_of_atoms": 0.3, "formation_energy_eV_per_atom": -0.962, "structure_is_from": "our own calculations"}, {"formula": "NH4HCO3", "space_group": "Pccn", "share_of_atoms": 0.188, "formation_energy_eV_per_atom": -0.965, "structure_is_from": "the Materials Project"}, {"formula": "NH4CH2O2N", "space_group": "Ibam", "share_of_atoms": 0.103, "formation_energy_eV_per_atom": -0.731, "structure_is_from": "the Materials Project"}, {"formula": "N2", "space_group": "P4_2/mnm", "share_of_atoms": 0.062, "formation_energy_eV_per_atom": -0.047, "structure_is_from": "the Materials Project"}], "energy_above_that_mixture_meV_per_atom": 298}, "measured": ["Measured at 150 K: a = 8.415 Å, b = 10.004 Å, c = 10.617 Å, α = 75.08°, β = 86.22° and γ = 76.05° (Kastelic et al., Crystal Growth & Design, 2010; COD 4502094). The relaxed volume is 5.0% smaller. In the measured cell, the relaxed fractional coordinates put every atom but H within 0.20 Å of its measured place, and every H within 0.33 Å. A measured place of H is often rough, above all where it was found with X-rays, which hardly see H and put it too near the atom that it is bonded to."], "notes_on_the_results": {"notes": ["DFT reaches this structure both by itself and after a learned potential has taken the relaxation's first steps. No distortion of lower symmetry was looked for, except any that an order of spins or orbitals brings, so the crystal may be unstable against one.", "The strongest bonds, judged by their lengths, form separate C₁₃H₁₂ON₆F₂ and C₄H₄O₄ groups, and the shortest contact between those is H–N at 1.65 Å. Between atoms other than H it is O–N at 2.67 Å.", "The NH₄F in the mixture lies 11 meV per atom below a measured form, which is in space group P6_3mc (COD 2107259).", "No moments survive from a start with parallel spins.", "The band gap is indirect, from the zone-boundary point k = (0, 0.5, 0.5) to the zone-boundary point k = (0.5, 0, 0). The least direct gap lies at the zone-boundary point k = (0, 0.5, 0.5). Here k is in the reciprocal axes of the conventional cell."]}, "run_times": {"relaxation_and_ground_state": ["The learned potential PET-MAD, first guess at the structure, which DFT may not use (80 atoms): 68 s on 4 vCPUs (AMD EPYC).", "r²SCAN+rVV10 single point, 2 runs (80 atoms, 12 k-points, spin-polarised): 17 to 19 s each on 16 vCPUs (Intel Xeon).", "r²SCAN+rVV10 relaxation, 3 runs (80 atoms): from 33 s (60 k-points, 2 steps) to 75 s (8 k-points, 16 steps) on 16 vCPUs (Intel Xeon), summing to 2.7 min.", "r²SCAN+rVV10 single point with band energies, 2 runs (80 atoms, 12 k-points): 39 s (bands at 45 k-points) and 74 s (bands at 96 k-points) on 16 vCPUs (Intel Xeon).", "Together these used 87 vCPU-minutes."]}}